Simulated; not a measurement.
{"formula": "SrPdIn2Ge", "space_group": "I4mm", "property": "optical response and colour of a metal", "method": {"name": "r²SCAN", "program": "dft", "known_error": "In our tests on 21 metals, its reflectance near 633 nm missed the measured one by 4 percentage points in the median, but by 19 to 28 in copper, TiN and AuAl₂, and in an earlier test by 38 in VN."}, "notes": ["The spectrum is that of independent particles, without local fields or spin–orbit coupling. The free electrons' damping isn't calculated, but taken as 0.1 eV. The transitions between bands are smeared by 0.1 eV, and their lifetimes, which would smooth peaks and dips, are left out.", "A reflectance is a flat surface's at normal incidence, and the colour is that of its mirror reflection in daylight. They and ε are means over polarisations. The film is free-standing and has that mean ε, and the sunlight is AM1.5G. The sphere is far smaller than the wavelength, and a value for a range is a mean over photon energy.", "The lowest plasmon is taken as the first energy at which ε₁ rises through zero with an ε₂ under 2, or under 5 if that zero is sharp. The strongest peak of energy loss can lie far higher. Over 8 eV ε₁ often grazes zero, so the plasmon can be many eV wide, and another zero could have counted. Its energy hasn't been tested against measurement."], "values": {"unscreened_plasma_energy_of_free_electrons_eV": 5.04, "least_unscreened_plasma_energy_over_polarisations_eV": 4.89, "polarisation_of_plasmon_and_onset": "none, as they are those of the mean ε", "lowest_plasmon_eV": 12.27, "interband_onset_eV": null, "reflectance_percent": {"450 nm": 60, "550 nm": 63, "633 nm": 55, "650 nm": 54}, "permittivity_at_633_nm": {"ε1": 8.4, "ε2": 27}, "interband_ε2": {"0.5 eV": 17, "0.75 eV": 11, "1 eV": 9.4, "1.25 eV": 12, "1.5 eV": 17, "2 eV": 27, "3 eV": 12, "5 eV": 5.7}, "colour_CIELAB": {"L*": 82, "a*": -4, "b*": 0, "C*": 4}, "sunlight_absorbed_by_an_opaque_piece_percent": 44, "daylight_through_a_10_nm_film_percent": 16, "width_of_hyperbolic_range_eV": 0.0, "absorption_of_a_small_sphere_in_water_um2_per_um3": {"400 to 700 nm": 14, "700 to 1350 nm": 6.9}, "mean_interband_ε2_from_800_to_2500_nm": 13}, "structure": {"cell": {"a": 4.473, "c": 11.796}, "sites": [["Sr", "2a", 0, 0, 0], ["Pd", "2a", 0, 0, 0.3805], ["In", "4b", 0, 0.5, 0.2502], ["Ge", "2a", 0, 0, 0.5908]], "relaxed_in": "r²SCAN", "starting_structure": "a guess, made by putting other elements into another crystal's structure, and relaxing or resizing it with learned potentials"}, "ground_state": {"method": "r²SCAN", "program": "dft", "energy_above_hull_meV_per_atom": 0, "magnetic_order": "none"}, "notes_on_the_results": {"notes": ["The free electrons' plasma energy is 5.04 eV (5.1 across c and 4.9 along c). The mean ε₁ first rises through zero at 1.10 eV, but with an ε₂ of 12 that is too damped to count as a plasmon. The lowest zero that is sharp, or has little loss, is the plasmon at 12.27 eV.", "Up to 8 eV, the mean ε₂ of the transitions between bands has a local peak of 30 at 2.1 eV. It is already over 1 at 0.3 eV, the lowest energy that is looked at, so no onset is given. A clear window, in which it stays under 1 just above the plasmon, is looked for only where the plasmon lies under 5 eV.", "At 633 nm, depending on the polarisation, it reflects 54% across c and 56% along c, a contrast of 2 points.", "Between 0.5 and 5 eV, a small sphere of it in water absorbs with its most prominent peak at 1.05 eV, where its cross-section for each volume is 9.4 μm² per μm³ and ε is −2.1 + 10i for the polarisation that absorbs most. By 5 eV that cross-section has risen further, to 92. The sphere's plasmon needs ε₁ near −3.5 and a small ε₂."]}, "run_times": {"this_property": ["r²SCAN single point with independent-particle optics (5 atoms, 512 k-points, 44 empty bands): 6.3 min on 4 vCPUs (AMD EPYC)."]}}